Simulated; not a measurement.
{"material": "amorphous NdScO₃ on Si", "family": "amorphous insulators on silicon, germanium and other cubic channels", "design": {"channel": "Si", "host": "Nd", "guest": "Sc", "share": 0.5, "nitrogen": 0}, "what": "one periodic stack of amorphous NdScO₃ and Si(001), with two interfaces", "formula": "Nd22Sc22O82Si88", "method": "A stack is periodic, with two abrupt interfaces on Si(001), and has no native oxide, interlayer, hydrogen or fixed charge. The insulator has just enough extra anions to take the electrons of the faces' cut bonds. The insulator was melted and quenched between the faces by the learned potential PET-MAD, with every mass set to 25 u, under restraints that keep the channel whole, its back bonds free of anions, the anions apart and the film unpolarised. Then r²SCAN relaxed it for up to about eight steps at one k-point, with the channel's inner planes held, and lined up the two sides by the potentials at their atoms. The insulator's edges are medians over 6 cells of the glass alone, which PET-MAD quenched and r²SCAN relaxed. They are from PBE0 with 1/ε∞ of exact exchange, in one snapshot of PET-MAD's zero-point and 300 K vibrations. The channel's edges are HSE06's at r²SCAN's lattice, with the valence edge raised as spin–orbit coupling raises r²SCAN's. The code is our DFT code, but for the channel's lattice and spin–orbit shift and the glass's ε∞, which are VASP's.", "check_against_measurements": {"summary": "This method failed its check, against internal photoemission from one group on 12 channels and photoemission from seven groups on silicon. Between channels, a change in the insulator's conduction edge over the channel's valence edge was 0.68 eV off (root mean square), where 0.5 was allowed and predicting no change gives 0.70. A change of insulator was 0.69 eV off for electrons, against 0.64, and 0.87 for holes, against 0.92. Without silica, both were about twice as far off as predicting no change. Against internal photoemission, the conduction edges of insulators other than silica lay 0.5 eV too low on silicon, on average, and 0.5 eV too high on germanium. Barriers for holes were 0.7 eV too high on average, and Al₂O₃'s and HfO₂'s on silicon 0.9 to 2.3 eV too high. Nine of the alloy channels weren't compared, SiGe among them. The channel's gap, which the barrier for electrons subtracts, is unchecked, as are the density, the permittivity and the bonds.", "properties": {}}, "known_limit": "Where our DFT code holds a lanthanide's 4f shell in the core, it uses pslibrary's PAW files with an added f projector. That projector was set by agreement with VASP, so a repeat in VASP isn't wholly independent.", "caveats": ["The potential feels no long-range field, and it sets where the ions near the interface end up, and so the interface's dipole. Melting eight pairs again in r²SCAN moved their mean barriers by up to 0.7 eV, and the standard errors leave that out.", "A stack has a gap if r²SCAN gives it over 0.3 eV at its one k-point. The others are averaged in, and the mean is unsound if they are the majority.", "The learned potential treated Nd as La. DFT has Nd with its 4f shell in the core, so the edges leave out any 4f levels.", "By our own rule, a cell is partly crystallised if its cations' strongest Bragg peak is over half a perfect crystal's. Glassy ones have 0.15 to 0.4 of it, and some lie between.", "The hybrid's gaps of these glasses can miss those of real films by about 2 eV either way. Silica's is 9.9 eV against a measured 8.9 (Afanas'ev and Stesmans, 2000)."], "against_photoemission": "This very pair wasn't compared. In the check's LaScO₃ on Si, the insulator's conduction edge over the channel's valence edge is 0.18 eV below one group's measured value, and the barrier for holes is within 0.1 eV of what follows from that group's gap of the insulator. In the check's Sc₂O₃ on Si, the insulator's conduction edge over the channel's valence edge is 0.33 eV below one group's measured value, and the barrier for holes is 0.51 eV above what follows from that group's gap of the insulator. This design may miss by another amount.", "this_stack": {"electron_barrier_ev": 1.539, "hole_barrier_ev": 2.704, "r2scan_gap_at_one_k_point_ev": 1.251}, "mean_of_all_stacks": {"electron_barrier_ev": 1.686, "hole_barrier_ev": 2.557, "percent_with_a_gap": 100.0}, "partly_crystallised": false, "strongest_bragg_peak_of_the_cations": 0.361, "mean_atom_of_the_channel_faces": {"bonds_to_insulator_anions": 2.0, "bonds_to_insulator_cations": 0.0, "bonds_along_the_face": 0.0, "share_with_under_four_bonds": 0.0}, "largest_force_left_ev_angstrom": 0.28, "quench_ps": 13.8, "structure_from_learned_potential": {"lattice_angstrom": [[10.88, 0.0, 0.0], [0.0, 10.88, 0.0], [0.0, 0.0, 31.404]], "sites_fractional": [["Si", 0.0039, 0.0384, 0.4317], ["Si", 0.2238, 0.2281, 0.4351], ["Si", 0.977, 0.4755, 0.4331], ["Si", 0.2762, 0.7747, 0.4304], ["Si", 0.4958, 0.9725, 0.435], ["Si", 0.7698, 0.2653, 0.4348], ["Si", 0.5281, 0.5182, 0.4339], ["Si", 0.7334, 0.7292, 0.4355], ["Si", 0.1235, 0.3714, 0.3899], ["Si", 0.3765, 0.1209, 0.395], ["Si", 0.1217, 0.8835, 0.3922], ["Si", 0.3776, 0.622, 0.3901], ["Si", 0.6285, 0.3736, 0.3911], ["Si", 0.8703, 0.1344, 0.3863], ["Si", 0.6317, 0.8712, 0.3896], ["Si", 0.8751, 0.6235, 0.3911], ["Si", 0.0009, 0.2531, 0.3446], ["Si", 0.252, 0.0027, 0.3478], ["Si", 0.0007, 0.7515, 0.3483], ["Si", 0.2491, 0.499, 0.3473], ["Si", 0.4979, 0.2484, 0.3491], ["Si", 0.7499, 0.9995, 0.3462], ["Si", 0.502, 0.7492, 0.3464], ["Si", 0.7503, 0.4999, 0.3466], ["Si", 0.125, 0.125, 0.3031], ["Si", 0.375, 0.375, 0.3031], ["Si", 0.125, 0.625, 0.3031], ["Si", 0.375, 0.875, 0.3031], ["Si", 0.625, 0.125, 0.3031], ["Si", 0.875, 0.375, 0.3031], ["Si", 0.625, 0.625, 0.3031], ["Si", 0.875, 0.875, 0.3031], ["Si", 0.0, 0.0, 0.2598], ["Si", 0.25, 0.25, 0.2598], ["Si", 0.0, 0.5, 0.2598], ["Si", 0.25, 0.75, 0.2598], ["Si", 0.5, 0.0, 0.2598], ["Si", 0.75, 0.25, 0.2598], ["Si", 0.5, 0.5, 0.2598], ["Si", 0.75, 0.75, 0.2598], ["Si", 0.125, 0.375, 0.2165], ["Si", 0.375, 0.125, 0.2165], ["Si", 0.125, 0.875, 0.2165], ["Si", 0.375, 0.625, 0.2165], ["Si", 0.625, 0.375, 0.2165], ["Si", 0.875, 0.125, 0.2165], ["Si", 0.625, 0.875, 0.2165], ["Si", 0.875, 0.625, 0.2165], ["Si", 0.0, 0.25, 0.1732], ["Si", 0.25, 0.0, 0.1732], ["Si", 0.0, 0.75, 0.1732], ["Si", 0.25, 0.5, 0.1732], ["Si", 0.5, 0.25, 0.1732], ["Si", 0.75, 0.0, 0.1732], ["Si", 0.5, 0.75, 0.1732], ["Si", 0.75, 0.5, 0.1732], ["Si", 0.125, 0.125, 0.1299], ["Si", 0.375, 0.375, 0.1299], ["Si", 0.125, 0.625, 0.1299], ["Si", 0.375, 0.875, 0.1299], ["Si", 0.625, 0.125, 0.1299], ["Si", 0.875, 0.375, 0.1299], ["Si", 0.625, 0.625, 0.1299], ["Si", 0.875, 0.875, 0.1299], ["Si", 0.003, 0.9984, 0.0864], ["Si", 0.2538, 0.2469, 0.0867], ["Si", 0.0032, 0.4972, 0.0859], ["Si", 0.2528, 0.7499, 0.0835], ["Si", 0.4997, 0.0004, 0.0851], ["Si", 0.7512, 0.2494, 0.0851], ["Si", 0.4973, 0.5045, 0.0856], ["Si", 0.7499, 0.7503, 0.0871], ["Si", 0.1282, 0.3678, 0.0434], ["Si", 0.3806, 0.1294, 0.0403], ["Si", 0.1399, 0.8895, 0.0403], ["Si", 0.3731, 0.6225, 0.0374], ["Si", 0.6297, 0.3843, 0.0432], ["Si", 0.8741, 0.1171, 0.0426], ["Si", 0.6246, 0.8728, 0.0428], ["Si", 0.882, 0.6298, 0.0443], ["Si", 0.0172, 0.2241, 0.002], ["Si", 0.2397, 0.0373, 0.991], ["Si", 0.9916, 0.779, 0.0042], ["Si", 0.2674, 0.4653, 0.9966], ["Si", 0.4917, 0.2775, 0.9997], ["Si", 0.7681, 0.9741, 0.9981], ["Si", 0.5213, 0.7348, 0.9963], ["Si", 0.737, 0.5296, 0.0004], ["Sc", 0.96, 0.4628, 0.5424], ["O", 0.7387, 0.8631, 0.6744], ["O", 0.2988, 0.0178, 0.9443], ["O", 0.2557, 0.7167, 0.6937], ["Sc", 0.4343, 0.5327, 0.5931], ["O", 0.8739, 0.0571, 0.5702], ["O", 0.4801, 0.6736, 0.8245], ["O", 0.6679, 0.744, 0.7768], ["O", 0.3219, 0.3328, 0.7007], ["O", 0.9839, 0.5655, 0.8889], ["Sc", 0.1941, 0.382, 0.7566], ["Nd", 0.0119, 0.7888, 0.4905], ["O", 0.9263, 0.303, 0.792], ["O", 0.9785, 0.5134, 0.6115], ["Sc", 0.663, 0.591, 0.8194], ["O", 0.2855, 0.3118, 0.8071], ["Nd", 0.5316, 0.2308, 0.8078], ["O", 0.274, 0.2986, 0.4755], ["Nd", 0.2692, 0.5019, 0.4939], ["O", 0.6713, 0.634, 0.8809], ["O", 0.2238, 0.72, 0.4749], ["O", 0.7794, 0.504, 0.5462], ["O", 0.5721, 0.8909, 0.8732], ["Nd", 0.2268, 0.1941, 0.8687], ["O", 0.7887, 0.4931, 0.953], ["Nd", 0.1391, 0.661, 0.5954], ["O", 0.3653, 0.9774, 0.5476], ["O", 0.9621, 0.6863, 0.5485], ["O", 0.3249, 0.5464, 0.7535], ["O", 0.561, 0.2377, 0.9563], ["Sc", 0.7916, 0.5057, 0.627], ["O", 0.5687, 0.9861, 0.4794], ["Nd", 0.6201, 0.3559, 0.5363], ["O", 0.8296, 0.5454, 0.7893], ["Sc", 0.0559, 0.4172, 0.6593], ["Sc", 0.0072, 0.1112, 0.528], ["O", 0.3877, 0.8675, 0.4467], ["O", 0.8736, 0.3718, 0.4466], ["O", 0.2137, 0.0338, 0.8215], ["Nd", 0.8285, 0.3865, 0.7342], ["O", 0.7857, 0.763, 0.4828], ["O", 0.6293, 0.4173, 0.612], ["O", 0.6208, 0.1539, 0.5546], ["Nd", 0.5902, 0.7404, 0.6428], ["O", 0.2737, 0.8073, 0.7793], ["O", 0.4361, 0.2, 0.8744], ["Sc", 0.314, 0.9872, 0.7718], ["O", 0.8909, 0.8193, 0.8632], ["O", 0.0355, 0.7307, 0.9572], ["O", 0.11, 0.2577, 0.6331], ["Nd", 0.8268, 0.7239, 0.9206], ["O", 0.1045, 0.5193, 0.7101], ["Nd", 0.4571, 0.7279, 0.7533], ["O", 0.1145, 0.5233, 0.797], ["O", 0.7473, 0.554, 0.6896], ["Sc", 0.8792, 0.2117, 0.8437], ["O", 0.9404, 0.2834, 0.5551], ["Sc", 0.2979, 0.8853, 0.6662], ["Sc", 0.2212, 0.1821, 0.6812], ["Nd", 0.3332, 0.5263, 0.8361], ["O", 0.8742, 0.3444, 0.658], ["O", 0.6204, 0.6333, 0.4452], ["O", 0.654, 0.2706, 0.7373], ["O", 0.0227, 0.7914, 0.7638], ["Sc", 0.2992, 0.5343, 0.6863], ["O", 0.9474, 0.279, 0.9617], ["Nd", 0.6336, 0.0273, 0.7148], ["O", 0.5738, 0.1511, 0.6593], ["O", 0.0808, 0.9321, 0.5386], ["O", 0.7065, 0.1414, 0.8389], ["O", 0.8744, 0.866, 0.9873], ["Nd", 0.5152, 0.0342, 0.9238], ["O", 0.7136, 0.0009, 0.9517], ["Nd", 0.5485, 0.3481, 0.6767], ["O", 0.3815, 0.3724, 0.9838], ["Sc", 0.1578, 0.6701, 0.7502], ["O", 0.0272, 0.5297, 0.478], ["O", 0.2191, 0.7051, 0.8702], ["O", 0.4153, 0.8362, 0.617], ["Sc", 0.9641, 0.4666, 0.8282], ["O", 0.4846, 0.7943, 0.9507], ["O", 0.8042, 0.3731, 0.8732], ["Nd", 0.9947, 0.0686, 0.7489], ["O", 0.1631, 0.158, 0.5566], ["Nd", 0.0895, 0.8533, 0.835], ["O", 0.7833, 0.6924, 0.6112], ["O", 0.3201, 0.6365, 0.5557], ["Nd", 0.5982, 0.4108, 0.9058], ["O", 0.4875, 0.4667, 0.4799], ["O", 0.1238, 0.1314, 0.9825], ["O", 0.0872, 0.2601, 0.7218], ["Nd", 0.4532, 0.8035, 0.5294], ["O", 0.3981, 0.3702, 0.5672], ["O", 0.1367, 0.864, 0.6246], ["Sc", 0.9263, 0.2031, 0.6179], ["O", 0.2294, 0.4833, 0.6295], ["O", 0.1454, 0.4515, 0.5486], ["Nd", 0.5032, 0.0456, 0.6014], ["Nd", 0.8998, 0.8983, 0.6197], ["O", 0.9525, 0.0491, 0.8228], ["O", 0.8098, 0.9648, 0.7531], ["Nd", 0.7389, 0.9351, 0.8268], ["Sc", 0.5043, 0.7214, 0.8887], ["O", 0.4384, 0.5452, 0.8996], ["O", 0.6338, 0.6344, 0.9842], ["O", 0.6569, 0.8865, 0.5585], ["O", 0.1104, 0.133, 0.4516], ["O", 0.216, 0.0259, 0.7186], ["Sc", 0.1362, 0.6297, 0.9182], ["O", 0.4625, 0.5606, 0.6588], ["O", 0.1964, 0.4925, 0.9522], ["O", 0.7252, 0.2074, 0.4793], ["O", 0.4904, 0.0351, 0.7744], ["O", 0.5649, 0.4362, 0.8271], ["Sc", 0.2204, 0.3186, 0.5813], ["Sc", 0.2117, 0.9925, 0.5792], ["Sc", 0.9294, 0.4011, 0.9178], ["O", 0.0373, 0.3141, 0.8702], ["O", 0.3012, 0.0692, 0.6354], ["O", 0.4685, 0.8794, 0.7002], ["O", 0.5666, 0.6421, 0.5664], ["Sc", 0.7086, 0.0367, 0.5204], ["Nd", 0.8291, 0.7395, 0.7335], ["O", 0.9296, 0.0669, 0.6606], ["Sc", 0.7498, 0.6869, 0.549], ["O", 0.9268, 0.0037, 0.475]]}, "structure_after_r2scan": {"lattice_angstrom": [[10.88, 0.0, 0.0], [0.0, 10.88, 0.0], [0.0, 0.0, 31.404]], "sites_fractional": [["Si", 0.0087, 0.0316, 0.4288], ["Si", 0.217, 0.2322, 0.4398], ["Si", 0.976, 0.4726, 0.4288], ["Si", 0.2688, 0.7729, 0.429], ["Si", 0.4871, 0.9683, 0.4357], ["Si", 0.7708, 0.267, 0.4381], ["Si", 0.5191, 0.5178, 0.4346], ["Si", 0.7237, 0.7266, 0.4357], ["Si", 0.1241, 0.3677, 0.3892], ["Si", 0.3731, 0.1252, 0.3985], ["Si", 0.1234, 0.8829, 0.3893], ["Si", 0.3737, 0.6215, 0.3897], ["Si", 0.6275, 0.3738, 0.3936], ["Si", 0.8676, 0.1338, 0.388], ["Si", 0.6266, 0.872, 0.3902], ["Si", 0.8685, 0.6232, 0.3907], ["Si", 0.9985, 0.2496, 0.3447], ["Si", 0.2545, 0.0066, 0.3477], ["Si", 0.9984, 0.7495, 0.3476], ["Si", 0.2477, 0.4974, 0.3466], ["Si", 0.4978, 0.248, 0.3502], ["Si", 0.7485, 0.9989, 0.3466], ["Si", 0.5006, 0.7483, 0.3462], ["Si", 0.7465, 0.4972, 0.3466], ["Si", 0.125, 0.125, 0.3031], ["Si", 0.375, 0.375, 0.3031], ["Si", 0.125, 0.625, 0.3031], ["Si", 0.375, 0.875, 0.3031], ["Si", 0.625, 0.125, 0.3031], ["Si", 0.875, 0.375, 0.3031], ["Si", 0.625, 0.625, 0.3031], ["Si", 0.875, 0.875, 0.3031], ["Si", 0.0, 0.0, 0.2598], ["Si", 0.25, 0.25, 0.2598], ["Si", 0.0, 0.5, 0.2598], ["Si", 0.25, 0.75, 0.2598], ["Si", 0.5, 0.0, 0.2598], ["Si", 0.75, 0.25, 0.2598], ["Si", 0.5, 0.5, 0.2598], ["Si", 0.75, 0.75, 0.2598], ["Si", 0.125, 0.375, 0.2165], ["Si", 0.375, 0.125, 0.2165], ["Si", 0.125, 0.875, 0.2165], ["Si", 0.375, 0.625, 0.2165], ["Si", 0.625, 0.375, 0.2165], ["Si", 0.875, 0.125, 0.2165], ["Si", 0.625, 0.875, 0.2165], ["Si", 0.875, 0.625, 0.2165], ["Si", 0.0, 0.25, 0.1732], ["Si", 0.25, 0.0, 0.1732], ["Si", 0.0, 0.75, 0.1732], ["Si", 0.25, 0.5, 0.1732], ["Si", 0.5, 0.25, 0.1732], ["Si", 0.75, 0.0, 0.1732], ["Si", 0.5, 0.75, 0.1732], ["Si", 0.75, 0.5, 0.1732], ["Si", 0.125, 0.125, 0.1299], ["Si", 0.375, 0.375, 0.1299], ["Si", 0.125, 0.625, 0.1299], ["Si", 0.375, 0.875, 0.1299], ["Si", 0.625, 0.125, 0.1299], ["Si", 0.875, 0.375, 0.1299], ["Si", 0.625, 0.625, 0.1299], ["Si", 0.875, 0.875, 0.1299], ["Si", 0.0025, 0.998, 0.0867], ["Si", 0.2539, 0.2473, 0.0872], ["Si", 0.0022, 0.4978, 0.0863], ["Si", 0.2511, 0.7499, 0.0839], ["Si", 0.5003, 0.9999, 0.0857], ["Si", 0.7517, 0.2483, 0.085], ["Si", 0.4985, 0.5031, 0.0853], ["Si", 0.7503, 0.7494, 0.0873], ["Si", 0.1258, 0.3678, 0.0446], ["Si", 0.3824, 0.1299, 0.0415], ["Si", 0.136, 0.8867, 0.0404], ["Si", 0.3732, 0.6247, 0.0382], ["Si", 0.6295, 0.3807, 0.0423], ["Si", 0.8743, 0.1155, 0.0428], ["Si", 0.6239, 0.8712, 0.0437], ["Si", 0.8813, 0.6296, 0.0438], ["Si", 0.0207, 0.2212, 0.0029], ["Si", 0.2426, 0.0332, 0.9945], ["Si", 0.9846, 0.7808, 0.0029], ["Si", 0.2649, 0.4686, 0.9996], ["Si", 0.488, 0.2777, 0.9983], ["Si", 0.7632, 0.9744, 0.9991], ["Si", 0.522, 0.7348, 0.9966], ["Si", 0.7358, 0.5288, 0.0007], ["Sc", 0.948, 0.4538, 0.5277], ["O", 0.7225, 0.862, 0.6734], ["O", 0.3092, 0.0039, 0.9501], ["O", 0.2638, 0.7124, 0.7004], ["Sc", 0.3914, 0.5454, 0.5936], ["O", 0.8393, 0.0694, 0.5634], ["O", 0.4817, 0.6715, 0.8247], ["O", 0.6666, 0.745, 0.7762], ["O", 0.3155, 0.3312, 0.6954], ["O", 0.9798, 0.5591, 0.89], ["Sc", 0.2008, 0.3777, 0.7541], ["Nd", 0.9979, 0.7791, 0.4884], ["O", 0.9217, 0.2867, 0.7905], ["O", 0.9736, 0.5331, 0.6186], ["Sc", 0.6617, 0.5868, 0.8191], ["O", 0.2916, 0.3135, 0.807], ["Nd", 0.5274, 0.2286, 0.8111], ["O", 0.2428, 0.3003, 0.4844], ["Nd", 0.259, 0.5137, 0.4939], ["O", 0.6709, 0.6253, 0.8815], ["O", 0.2049, 0.7193, 0.4718], ["O", 0.7653, 0.4817, 0.537], ["O", 0.5845, 0.8849, 0.8742], ["Nd", 0.2156, 0.1851, 0.8567], ["O", 0.7861, 0.4906, 0.953], ["Nd", 0.1092, 0.6646, 0.5883], ["O", 0.3389, 0.9482, 0.5512], ["O", 0.9411, 0.6499, 0.5398], ["O", 0.3341, 0.5348, 0.7546], ["O", 0.5473, 0.2425, 0.9525], ["Sc", 0.7956, 0.5038, 0.632], ["O", 0.5549, 0.9793, 0.4813], ["Nd", 0.5873, 0.3649, 0.5423], ["O", 0.8264, 0.5322, 0.7907], ["Sc", 0.0667, 0.4284, 0.6569], ["Sc", 0.9855, 0.095, 0.5255], ["O", 0.382, 0.86, 0.4483], ["O", 0.8796, 0.3709, 0.4512], ["O", 0.1862, 0.0334, 0.8068], ["Nd", 0.8269, 0.385, 0.7341], ["O", 0.7765, 0.7601, 0.4831], ["O", 0.6478, 0.3973, 0.6148], ["O", 0.5751, 0.1622, 0.5552], ["Nd", 0.5924, 0.7246, 0.6387], ["O", 0.2718, 0.7966, 0.7823], ["O", 0.4197, 0.1691, 0.8713], ["Sc", 0.3174, 0.9754, 0.763], ["O", 0.891, 0.8087, 0.8607], ["O", 0.03, 0.7295, 0.9563], ["O", 0.1163, 0.2714, 0.6265], ["Nd", 0.8308, 0.7142, 0.9183], ["O", 0.1137, 0.5115, 0.7119], ["Nd", 0.4524, 0.7176, 0.754], ["O", 0.1195, 0.5134, 0.7981], ["O", 0.7534, 0.5651, 0.6908], ["Sc", 0.8683, 0.2063, 0.8444], ["O", 0.9627, 0.2795, 0.5512], ["Sc", 0.2835, 0.8762, 0.6687], ["Sc", 0.2089, 0.1776, 0.6771], ["Nd", 0.3345, 0.5262, 0.8354], ["O", 0.8866, 0.3465, 0.6602], ["O", 0.61, 0.6331, 0.4484], ["O", 0.6485, 0.2812, 0.7349], ["O", 0.0164, 0.7776, 0.765], ["Sc", 0.3037, 0.5362, 0.6867], ["O", 0.9505, 0.2748, 0.9623], ["Nd", 0.6184, 0.0239, 0.7174], ["O", 0.5503, 0.1349, 0.6617], ["O", 0.0317, 0.9001, 0.5486], ["O", 0.6988, 0.134, 0.8386], ["O", 0.8655, 0.8643, 0.9845], ["Nd", 0.5103, 0.0313, 0.9222], ["O", 0.6989, 0.0163, 0.9561], ["Nd", 0.5401, 0.3355, 0.675], ["O", 0.3771, 0.3751, 0.9867], ["Sc", 0.157, 0.6627, 0.7521], ["O", 0.0364, 0.5318, 0.4715], ["O", 0.2104, 0.7015, 0.8683], ["O", 0.4201, 0.8331, 0.6264], ["Sc", 0.9661, 0.4592, 0.828], ["O", 0.4871, 0.7942, 0.9509], ["O", 0.7982, 0.3639, 0.8749], ["Nd", 0.0071, 0.0739, 0.7571], ["O", 0.1434, 0.127, 0.5531], ["Nd", 0.0872, 0.8459, 0.8311], ["O", 0.7782, 0.6888, 0.6052], ["O", 0.3032, 0.6514, 0.551], ["Nd", 0.5998, 0.4192, 0.9063], ["O", 0.4697, 0.4658, 0.4799], ["O", 0.1281, 0.1281, 0.9847], ["O", 0.0909, 0.2514, 0.723], ["Nd", 0.4555, 0.8024, 0.528], ["O", 0.373, 0.3824, 0.5663], ["O", 0.1317, 0.8411, 0.6284], ["Sc", 0.9305, 0.2149, 0.6144], ["O", 0.226, 0.5234, 0.629], ["O", 0.1277, 0.4627, 0.5472], ["Nd", 0.4783, 0.0343, 0.603], ["Nd", 0.865, 0.908, 0.6114], ["O", 0.9484, 0.0428, 0.8294], ["O", 0.811, 0.9711, 0.7526], ["Nd", 0.7457, 0.9301, 0.8261], ["Sc", 0.5057, 0.7198, 0.8887], ["O", 0.432, 0.5467, 0.9004], ["O", 0.6327, 0.6327, 0.9845], ["O", 0.6281, 0.9007, 0.5647], ["O", 0.1067, 0.1301, 0.451], ["O", 0.202, 0.018, 0.7151], ["Sc", 0.134, 0.6287, 0.918], ["O", 0.4662, 0.5539, 0.6579], ["O", 0.1917, 0.5004, 0.956], ["O", 0.7237, 0.2085, 0.4825], ["O", 0.4774, 0.0608, 0.7724], ["O", 0.5601, 0.4339, 0.8309], ["Sc", 0.192, 0.3011, 0.5649], ["Sc", 0.1865, 0.9708, 0.5822], ["Sc", 0.9272, 0.394, 0.918], ["O", 0.0343, 0.3106, 0.869], ["O", 0.28, 0.0565, 0.633], ["O", 0.4381, 0.893, 0.7143], ["O", 0.5535, 0.6292, 0.5661], ["Sc", 0.6788, 0.0534, 0.5242], ["Nd", 0.8233, 0.7512, 0.731], ["O", 0.9428, 0.0659, 0.6468], ["Sc", 0.744, 0.6585, 0.5441], ["O", 0.937, 0.9844, 0.4717]]}, "definitions": "The barrier for holes is the channel's valence edge less the insulator's, and that for electrons is the insulator's conduction edge less the channel's. By our own rule, the glass's valence edge passes over one filled level for every 20 anions, which in oxides usually puts it 0.2 to 0.7 eV under the highest, and with nitrogen can put it further. Its conduction edge passes over up to as many empty levels that are spread over fewer than ten atoms.", "run_times": ["r²SCAN and HSE06 on the channel's crystal in our DFT code (8 atoms): 26 s on 16 vCPUs (Intel Xeon).", "melt, quench and vibrations of the glass with PET-MAD, 6 runs (100 atoms): 2,525 to 7,124 s each on 4 vCPUs (AMD EPYC).", "r²SCAN relaxation of the glass in our DFT code, 6 runs (100 atoms): 123 to 867 s each on 16 vCPUs (AMD EPYC, Intel Xeon).", "levels of the glass in our DFT code, once with HSE06 and twice with dielectric-dependent PBE0, 6 runs (100 atoms): 252 to 1,923 s each on 16 vCPUs (AMD EPYC).", "melt and quench of the insulator on the channel with PET-MAD, 10 runs (214 atoms): 1,047 to 3,923 s each on 16 vCPUs (AMD EPYC).", "r²SCAN relaxation of the stack in our DFT code, 10 runs (214 atoms): 173 to 305 s each on 16 vCPUs (AMD EPYC, Intel Xeon)."]}